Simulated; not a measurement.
{"formula": "C", "space_group": "Fd-3m", "property": "relaxed structure and ground state", "method": {"name": "RPBE", "program": "dft", "in_general": "The crystal is relaxed with density functional theory in a plane-wave PAW code, using RPBE, a GGA functional, with spin. DFT starts from a learned potential's guess (PET-MAD or PET-OMat) where that lies near the starting structure, and from the starting structure too where the guess goes far. A few collinear magnetic orders are tried wherever a moment survives, and the relaxation keeps the starting symmetry unless such an order lowers it. All this is at 0 K, for perfectly ordered crystals, without zero-point energy, spin–orbit coupling, a Hubbard U or long-range dispersion forces."}, "values": {"volume_Å3_per_atom": 5.78, "density_g_per_cm3": 3.45, "formation_energy_eV_per_atom": 0.207, "band_gap_eV": 4.1, "least_direct_gap_eV": 5.55, "magnetic_order": "none"}, "structure": {"origin_choice": 2, "cell": {"a": 3.589}, "sites": [["C", "8a", 0.125, 0.125, 0.125]], "relaxed_in": "RPBE", "starting_structure": "a measured one from the Crystallography Open Database", "before_relaxation": {"space_group": "Fd-3m", "origin_choice": 2, "cell": {"a": 3.567}, "sites": [["C", "8a", 0.125, 0.125, 0.125]]}}, "measured": ["Measured at 293 K: a = 3.567 Å (Houben et al., Journal of Applied Crystallography, 2023; COD 2300702). The relaxed volume is 1.9% larger."], "notes_on_the_results": {"notes": ["Relaxed C: space group Fd-3m, 2 atoms in the primitive cell, 5.78 Å³ per atom, 3.45 g/cm³", "Neighbours: C has 4 C at 1.55 Å.", "Formation energy: 0.207 eV per atom, from graphite (space group P6_3/mmc).", "Magnetism: no moments survive from a start with parallel spins.", "Band gap (RPBE): 4.10 eV, indirect, from Γ to a point near k = (0.72, 0, 0). The least direct gap is 5.55 eV, at Γ. Here k is in the reciprocal axes of the conventional cell."]}, "run_times": {"this_calculation": ["RPBE single point, 2 runs (2 atoms): 1 s (15×15×15 k-mesh) and 2 s (9×9×9 k-mesh, spin-polarised) on 4 vCPUs (Intel Xeon).", "RPBE relaxation (2 atoms, 9×9×9 k-mesh, 5 steps): 1 s on 4 vCPUs (Intel Xeon).", "RPBE single point with band energies, 2 runs (2 atoms, 9×9×9 k-mesh): 1 s (bands at 8 k-points) and 2 s (bands at 146 k-points) on 4 vCPUs (Intel Xeon).", "Together these used 28 vCPU-seconds."]}}